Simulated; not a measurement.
{"material": "ZrSi on H-terminated diamond(001)", "family": "contacts to diamond", "design": {"semiconductor": "diamond", "face": "(001)", "contact": "ZrSi", "termination": "H"}, "name": "ZrSi on H-terminated diamond(001)", "semiconductor": "diamond", "semiconductor_face": "(001)", "contact": "ZrSi", "contact_structure": "FeB type", "contact_space_group": "Pnma", "spin": "none, so any magnetic order is left out", "terminating_element": "H", "segregated_element": null, "method": "Periodic cells of alternating semiconductor and contact, each with two interfaces and its own orientation of the contact, which takes the strain. The learned potential PET-MAD chose each cell's endings and arrangement. Our DFT code then relaxed all but the semiconductor's middle in r²SCAN (PAW, 480 eV). A barrier joins r²SCAN's Fermi level to the bulk's HSE06 band edges through the electrostatic potential in that middle, with spin–orbit coupling in the valence edge. It and the interface energy are means of the cell's two interfaces. The interface energy is against the bulk semiconductor and the strained contact, whose strain energy is the learned potential's, at the chemical potentials given, which are in the middle of any range that is left free, and against the pure element for any added atoms. That with no reservoir has each cell at the potentials that favour it least, of those that the two crystals allow. A relaxation has settled once its forces are under 0.12 eV/Å and the next step promises under 0.03 eV, or once they are under 0.35 eV/Å and two steps have gained under 0.03 eV.", "check_against_measurements": {"summary": "This method failed its comparison with measurements on such contacts. Against published hole barriers of 38 contacts on bare or terminated diamond, it was 0.62 eV off (root mean square), and 0.31 eV too high on average. The difference between two contacts or terminations was 0.66 eV off, which ties with the 0.67 eV of predicting none. Compounds and interface energies are unchecked. That comparison came before terminated faces were made to keep their order, and a rerun of most of those cases was no better. The calculated gap is 5.30 eV, against a measured 5.47 (as quoted by Baumann and Nemanich, Journal of Applied Physics 83, 2072, 1998). So these values are this method's, and aren't known to be a real contact's.", "properties": {}}, "notes": ["with one cell, the barrier is that of the arrangement found, and another search could give a different one", "every interface is clean and at 0 K; the search lets the outer 3 to 4 Å of each crystal mix, which for a reactive metal can take up most or all of the contact, as that may be only 11 Å thick", "the search is short and can miss the lowest arrangement, and the barriers have no image lowering or band bending", "the k-mesh is shifted to leave out the zone's centre, so states at a band's very edge aren't sampled; a negative barrier means that the Fermi level lies in the band, and its size is rough", "VASP supplied the band edges' small steps from the k-mesh to the true extrema, and the spin–orbit shift", "each face has one terminating atom for each of its outer atoms, and the search favoured arrangements that keep that layer on it under the contact"], "electron_barrier_eV": 4.43, "hole_barrier_eV": 0.87, "hse06_band_gap_eV": 5.3, "interface_energy_J_per_m2": 2.12, "interface_energy_with_no_reservoir_J_per_m2": 2.12, "values_are": "means over the cells", "cells_without_a_result": 0, "barrier_standard_error_eV": 0.14, "barrier_standard_error_is": "from the 0.14 eV by which such a contact's cells usually scatter", "chemical_potentials_against_the_elements_eV": {"C": 0.0, "Zr": -0.99, "Si": -0.99}, "cells": [{"contact_face": "(001)", "contact_strains_percent": [1.6, -6.1], "area_angstrom2": 50.7, "formula": "C184H16Si20Zr20", "electron_barrier_eV": 4.43, "hole_barrier_eV": 0.87, "interface_energy_J_per_m2": 2.12, "k_mesh": [4, 4, 1], "largest_force_eV_per_angstrom": 0.308, "relaxation_settled": true, "thickest_mixed_layer_angstrom": 0.0, "contact_atoms": 40, "contact_atoms_over_3.6_angstrom_from_the_semiconductors": 40, "structure_from_the_learned_potential": {"lattice_angstrom": [[5.035, 5.035, 0.0], [-5.035, 5.035, 0.0], [1.28, 3.375, 38.816]], "species": ["Si", "Si", "Zr", "Zr", "Zr", "Zr", "Si", "Si", "Zr", "Zr", "Si", "Si", "H", "H", "H", "H", "H", "H", "H", "H", "C", "C", "C", "C", "C", "C", "C", "C", "C", "C", "C", "C", "C", "C", "C", "C", "C", "C", "C", "C", "C", "C", "C", "C", "C", "C", "C", "C", "C", "C", "C", "C", "C", "C", "C", "C", "C", "C", "C", "C", "C", "C", "C", "C", "C", "C", "C", "C", "C", "C", "C", "C", "C", "C", "C", "C", "C", "C", "C", "C", "C", "C", "C", "C", "C", "C", "C", "C", "C", "C", "C", "C", "C", "C", "C", "C", "C", "C", "C", "C", "C", "C", "C", "C", "C", "C", "C", "C", "C", "C", "C", "C", "C", "C", "C", "C", "C", "C", "C", "C", "C", "C", "C", "C", "C", "C", "C", "C", "C", "C", "C", "C", "C", "C", "C", "C", "C", "C", "C", "C", "C", "C", "C", "C", "C", "C", "C", "C", "C", "C", "C", "C", "C", "C", "C", "C", "C", "C", "C", "C", "C", "C", "C", "C", "C", "C", "C", "C", "C", "C", "C", "C", "C", "C", "C", "C", "C", "C", "C", "C", "C", "C", "C", "C", "C", "C", "C", "C", "C", "C", "C", "C", "C", "C", "C", "C", "C", "C", "C", "C", "C", "C", "C", "C", "H", "H", "H", "H", "H", "H", "H", "H", "Si", "Si", "Zr", "Zr", "Si", "Si", "Zr", "Zr", "Zr", "Zr", "Si", "Si", "Si", "Si", "Zr", "Zr", "Zr", "Zr", "Si", "Si", "Si", "Si", "Zr", "Zr", "Zr", "Zr", "Si", "Si"], "cartesian_positions_angstrom": [[-1.302, 3.179, -16.077], [-3.821, 5.697, -16.074], [3.57, 5.531, -16.062], [1.051, 8.047, -16.056], [0.558, 5.038, -14.731], [-1.958, 7.552, -14.726], [-2.147, 4.854, -14.561], [0.375, 2.338, -14.558], [-2.079, 2.398, -13.461], [-4.598, 4.918, -13.448], [2.862, 4.822, -13.432], [0.344, 7.34, -13.412], [-2.514, 6.269, -10.73], [2.524, 3.81, -10.726], [-0.002, 3.8, -10.728], [2.503, 6.264, -10.725], [-2.526, 3.807, -10.726], [0.005, 6.273, -10.721], [-0.001, 1.256, -10.721], [-0.008, 8.819, -10.713], [-2.52, 5.849, -9.718], [2.511, 4.227, -9.717], [-0.004, 4.229, -9.72], [-0.004, 9.268, -9.711], [2.512, 5.839, -9.714], [-0.004, 5.844, -9.717], [0.002, 0.814, -9.71], [-2.516, 4.238, -9.712], [-1.261, 6.203, -8.906], [1.252, 3.871, -8.908], [-3.775, 6.21, -8.903], [3.769, 3.873, -8.906], [-1.26, 3.871, -8.906], [1.256, 6.205, -8.905], [-3.775, 3.873, -8.906], [3.768, 6.201, -8.906], [1.256, 2.526, -8.092], [-1.261, 7.556, -8.098], [-1.259, 2.518, -8.094], [1.254, 7.555, -8.091], [3.771, 5.036, -7.916], [-1.258, 5.038, -7.918], [-3.773, 5.041, -7.916], [1.259, 5.036, -7.918], [2.517, 2.521, -7.173], [2.514, 7.554, -7.168], [-0.0, 2.518, -7.173], [-0.006, 7.558, -7.171], [2.515, 5.034, -7.063], [-2.516, 5.036, -7.066], [0.0, 5.04, -7.066], [-0.002, 0.004, -7.072], [2.518, 6.307, -6.224], [-2.516, 6.312, -6.23], [-2.521, 3.763, -6.224], [2.514, 3.762, -6.223], [-0.002, 6.316, -6.228], [-0.007, 3.76, -6.229], [-0.004, 8.801, -6.229], [-0.003, 1.278, -6.229], [1.253, 8.794, -5.339], [1.256, 6.317, -5.34], [-1.263, 3.766, -5.336], [-1.258, 1.272, -5.334], [-1.26, 8.801, -5.336], [-1.259, 6.309, -5.338], [1.252, 3.758, -5.338], [1.258, 1.279, -5.343], [-1.259, 5.038, -4.453], [1.26, 5.038, -4.46], [3.775, 5.037, -4.451], [-3.775, 5.039, -4.46], [1.258, 7.555, -4.438], [-1.257, 2.52, -4.443], [1.26, 2.517, -4.44], [-1.26, 7.554, -4.445], [0.0, 0.0, -3.561], [0.0, 2.518, -3.561], [-2.518, 2.518, -3.561], [-2.518, 5.036, -3.561], [2.518, 2.518, -3.561], [2.518, 5.036, -3.561], [0.0, 5.036, -3.561], [0.0, 7.553, -3.561], [0.0, 1.259, -2.67], [0.0, 3.777, -2.67], [-2.518, 3.777, -2.67], [-2.518, 6.294, -2.67], [2.518, 3.777, -2.67], [2.518, 6.294, -2.67], [0.0, 6.294, -2.67], [0.0, 8.812, -2.67], [-3.777, 3.777, -1.78], [1.259, 1.259, -1.78], [-1.259, 1.259, -1.78], [-1.259, 3.777, -1.78], [-1.259, 6.294, -1.78], [3.777, 3.777, -1.78], [1.259, 3.777, -1.78], [1.259, 6.294, -1.78], [-3.777, 5.036, -0.89], [1.259, 2.518, -0.89], [-1.259, 2.518, -0.89], [-1.259, 5.036, -0.89], [-1.259, 7.553, -0.89], [3.777, 5.036, -0.89], [1.259, 5.036, -0.89], [1.259, 7.553, -0.89], [-2.518, 2.518, 0.0], [-2.518, 5.036, 0.0], [0.0, 0.0, 0.0], [0.0, 2.518, 0.0], [0.0, 5.036, 0.0], [0.0, 7.553, 0.0], [2.518, 2.518, 0.0], [2.518, 5.036, 0.0], [-2.518, 3.777, 0.89], [-2.518, 6.294, 0.89], [0.0, 1.259, 0.89], [0.0, 3.777, 0.89], [0.0, 6.294, 0.89], [0.0, 8.812, 0.89], [2.518, 3.777, 0.89], [2.518, 6.294, 0.89], [-1.259, 1.259, 1.78], [-1.259, 3.777, 1.78], [-3.777, 3.777, 1.78], [1.259, 1.259, 1.78], [1.259, 3.777, 1.78], [1.259, 6.294, 1.78], [-1.259, 6.294, 1.78], [3.777, 3.777, 1.78], [-1.259, 2.518, 2.67], [-1.259, 5.036, 2.67], [-3.777, 5.036, 2.67], [1.259, 2.518, 2.67], [1.259, 5.036, 2.67], [1.259, 7.553, 2.67], [-1.259, 7.553, 2.67], [3.777, 5.036, 2.67], [0.0, 0.0, 3.561], [0.0, 2.518, 3.561], [-2.518, 2.518, 3.561], [-2.518, 5.036, 3.561], [2.518, 2.518, 3.561], [2.518, 5.036, 3.561], [0.0, 5.036, 3.561], [0.0, 7.553, 3.561], [-2.527, 3.778, 4.444], [2.514, 3.777, 4.446], [2.513, 6.291, 4.441], [-2.519, 6.296, 4.442], [-0.001, 1.259, 4.456], [-0.006, 8.813, 4.457], [-0.003, 3.776, 4.457], [-0.004, 6.294, 4.459], [3.757, 3.776, 5.34], [-1.281, 3.779, 5.339], [1.271, 3.776, 5.34], [1.274, 6.293, 5.343], [-3.769, 3.776, 5.343], [-3.762, 6.294, 5.342], [3.756, 6.293, 5.338], [-1.279, 6.294, 5.34], [1.274, 7.552, 6.228], [-1.28, 2.516, 6.227], [-1.282, 7.552, 6.226], [1.268, 5.032, 6.226], [3.756, 5.034, 6.226], [1.269, 2.52, 6.227], [-1.28, 5.037, 6.23], [-3.762, 5.035, 6.228], [-0.006, 2.52, 7.06], [-0.006, 10.073, 7.06], [-0.005, 5.036, 7.064], [-0.005, 7.552, 7.059], [2.513, 5.034, 7.168], [2.513, 2.517, 7.166], [-2.522, 5.033, 7.171], [2.517, 7.553, 7.169], [-0.005, 1.262, 7.912], [-0.004, 3.777, 7.917], [-0.009, 8.815, 7.91], [0.0, 6.292, 7.919], [2.517, 3.774, 8.091], [-2.521, 6.292, 8.09], [2.508, 6.294, 8.09], [-2.521, 3.776, 8.093], [-1.174, 1.262, 8.905], [-1.171, 6.294, 8.907], [-1.169, 8.809, 8.906], [1.164, 3.778, 8.908], [-1.172, 3.779, 8.909], [1.162, 1.262, 8.904], [1.158, 8.81, 8.899], [1.162, 6.29, 8.908], [4.22, 5.036, 9.709], [-0.816, 2.52, 9.71], [-0.812, 5.039, 9.717], [-4.233, 5.034, 9.712], [-0.813, 7.552, 9.715], [0.802, 7.553, 9.708], [0.796, 2.515, 9.716], [0.802, 5.036, 9.719], [3.765, 5.036, 10.711], [-1.246, 7.546, 10.717], [-1.238, 5.051, 10.725], [-3.809, 5.032, 10.727], [-1.255, 2.519, 10.719], [1.235, 2.513, 10.718], [1.225, 5.028, 10.726], [1.23, 7.551, 10.722], [1.628, 5.681, 13.424], [-0.894, 8.201, 13.441], [4.236, 5.774, 13.453], [1.715, 8.291, 13.456], [-3.377, 5.718, 14.556], [-0.862, 3.198, 14.559], [-0.676, 5.897, 14.73], [1.838, 3.38, 14.73], [2.333, 6.39, 16.064], [-0.184, 8.908, 16.068], [-0.019, 1.52, 16.073], [-2.537, 4.039, 16.073], [-0.038, 6.538, 17.34], [2.479, 4.02, 17.339], [-0.198, 3.86, 17.41], [-2.715, 6.378, 17.41], [-3.224, 3.351, 18.701], [-0.706, 0.833, 18.701], [1.645, 5.703, 18.808], [-0.874, 8.22, 18.808], [-0.872, 3.186, 20.011], [-3.39, 5.704, 20.012], [-0.707, 5.868, 20.117], [1.811, 3.35, 20.118], [2.322, 6.378, 21.413], [-0.197, 8.896, 21.413], [-2.556, 4.02, 21.478], [-0.038, 1.502, 21.48]]}, "structure_relaxed_in_r2scan": {"lattice_angstrom": [[5.035, 5.035, 0.0], [-5.035, 5.035, 0.0], [1.306, 3.423, 39.009]], "species": ["Si", "Si", "Zr", "Zr", "Zr", "Zr", "Si", "Si", "Zr", "Zr", "Si", "Si", "H", "H", "H", "H", "H", "H", "H", "H", "C", "C", "C", "C", "C", "C", "C", "C", "C", "C", "C", "C", "C", "C", "C", "C", "C", "C", "C", "C", "C", "C", "C", "C", "C", "C", "C", "C", "C", "C", "C", "C", "C", "C", "C", "C", "C", "C", "C", "C", "C", "C", "C", "C", "C", "C", "C", "C", "C", "C", "C", "C", "C", "C", "C", "C", "C", "C", "C", "C", "C", "C", "C", "C", "C", "C", "C", "C", "C", "C", "C", "C", "C", "C", "C", "C", "C", "C", "C", "C", "C", "C", "C", "C", "C", "C", "C", "C", "C", "C", "C", "C", "C", "C", "C", "C", "C", "C", "C", "C", "C", "C", "C", "C", "C", "C", "C", "C", "C", "C", "C", "C", "C", "C", "C", "C", "C", "C", "C", "C", "C", "C", "C", "C", "C", "C", "C", "C", "C", "C", "C", "C", "C", "C", "C", "C", "C", "C", "C", "C", "C", "C", "C", "C", "C", "C", "C", "C", "C", "C", "C", "C", "C", "C", "C", "C", "C", "C", "C", "C", "C", "C", "C", "C", "C", "C", "C", "C", "C", "C", "C", "C", "C", "C", "C", "C", "C", "C", "C", "C", "C", "C", "C", "C", "H", "H", "H", "H", "H", "H", "H", "H", "Si", "Si", "Zr", "Zr", "Si", "Si", "Zr", "Zr", "Zr", "Zr", "Si", "Si", "Si", "Si", "Zr", "Zr", "Zr", "Zr", "Si", "Si", "Si", "Si", "Zr", "Zr", "Zr", "Zr", "Si", "Si"], "cartesian_positions_angstrom": [[-1.311, 3.127, -16.213], [-3.828, 5.644, -16.21], [3.571, 5.49, -16.143], [1.052, 8.007, -16.139], [0.565, 5.002, -14.887], [-1.952, 7.52, -14.887], [-2.157, 4.8, -14.631], [0.362, 2.282, -14.63], [-2.128, 2.311, -13.59], [-4.645, 4.831, -13.576], [2.818, 4.737, -13.51], [0.298, 7.253, -13.499], [-2.514, 6.276, -10.731], [2.52, 3.809, -10.723], [0.006, 3.805, -10.73], [2.511, 6.264, -10.736], [-2.524, 3.798, -10.729], [0.005, 6.273, -10.729], [-0.003, 1.254, -10.738], [-0.004, 8.825, -10.723], [-2.519, 5.848, -9.723], [2.518, 4.228, -9.713], [0.001, 4.227, -9.719], [-0.001, 9.265, -9.717], [2.518, 5.848, -9.721], [0.001, 5.848, -9.722], [0.001, 0.818, -9.728], [-2.517, 4.224, -9.715], [-1.259, 6.202, -8.913], [1.259, 3.866, -8.909], [-3.778, 6.206, -8.915], [3.777, 3.866, -8.908], [-1.257, 3.865, -8.91], [1.26, 6.205, -8.913], [-3.778, 3.864, -8.912], [3.778, 6.204, -8.916], [1.257, 2.517, -8.104], [-1.26, 7.55, -8.105], [-1.258, 2.515, -8.105], [1.26, 7.551, -8.103], [3.778, 5.038, -7.918], [-1.259, 5.035, -7.918], [-3.777, 5.036, -7.922], [1.259, 5.037, -7.92], [2.516, 2.517, -7.178], [2.519, 7.553, -7.177], [-0.001, 2.52, -7.175], [-0.001, 7.553, -7.177], [2.518, 5.034, -7.069], [-2.519, 5.036, -7.069], [0.001, 5.034, -7.067], [0.001, -0.001, -7.067], [2.516, 6.308, -6.232], [-2.517, 6.308, -6.23], [-2.516, 3.762, -6.232], [2.518, 3.761, -6.231], [-0.0, 6.308, -6.231], [-0.0, 3.763, -6.227], [0.002, 8.796, -6.229], [-0.001, 1.273, -6.231], [1.262, 8.797, -5.34], [1.258, 6.308, -5.341], [-1.26, 3.76, -5.339], [-1.26, 1.273, -5.342], [-1.258, 8.797, -5.341], [-1.259, 6.309, -5.34], [1.26, 3.761, -5.34], [1.258, 1.272, -5.342], [-1.259, 5.035, -4.456], [1.259, 5.035, -4.455], [3.777, 5.035, -4.456], [-3.776, 5.035, -4.455], [1.259, 7.552, -4.445], [-1.259, 2.516, -4.445], [1.259, 2.516, -4.446], [-1.259, 7.553, -4.445], [0.0, 0.0, -3.561], [0.0, 2.518, -3.561], [-2.518, 2.518, -3.561], [-2.518, 5.036, -3.561], [2.518, 2.518, -3.561], [2.518, 5.036, -3.561], [0.0, 5.036, -3.561], [0.0, 7.553, -3.561], [0.0, 1.259, -2.67], [0.0, 3.777, -2.67], [-2.518, 3.777, -2.67], [-2.518, 6.294, -2.67], [2.518, 3.777, -2.67], [2.518, 6.294, -2.67], [0.0, 6.294, -2.67], [0.0, 8.812, -2.67], [-3.777, 3.777, -1.78], [1.259, 1.259, -1.78], [-1.259, 1.259, -1.78], [-1.259, 3.777, -1.78], [-1.259, 6.294, -1.78], [3.777, 3.777, -1.78], [1.259, 3.777, -1.78], [1.259, 6.294, -1.78], [-3.777, 5.036, -0.89], [1.259, 2.518, -0.89], [-1.259, 2.518, -0.89], [-1.259, 5.036, -0.89], [-1.259, 7.553, -0.89], [3.777, 5.036, -0.89], [1.259, 5.036, -0.89], [1.259, 7.553, -0.89], [-2.518, 2.518, 0.0], [-2.518, 5.036, 0.0], [0.0, 0.0, 0.0], [0.0, 2.518, 0.0], [0.0, 5.036, 0.0], [0.0, 7.553, 0.0], [2.518, 2.518, 0.0], [2.518, 5.036, 0.0], [-2.518, 3.777, 0.89], [-2.518, 6.294, 0.89], [0.0, 1.259, 0.89], [0.0, 3.777, 0.89], [0.0, 6.294, 0.89], [0.0, 8.812, 0.89], [2.518, 3.777, 0.89], [2.518, 6.294, 0.89], [-1.259, 1.259, 1.78], [-1.259, 3.777, 1.78], [-3.777, 3.777, 1.78], [1.259, 1.259, 1.78], [1.259, 3.777, 1.78], [1.259, 6.294, 1.78], [-1.259, 6.294, 1.78], [3.777, 3.777, 1.78], [-1.259, 2.518, 2.67], [-1.259, 5.036, 2.67], [-3.777, 5.036, 2.67], [1.259, 2.518, 2.67], [1.259, 5.036, 2.67], [1.259, 7.553, 2.67], [-1.259, 7.553, 2.67], [3.777, 5.036, 2.67], [0.0, 0.0, 3.561], [0.0, 2.518, 3.561], [-2.518, 2.518, 3.561], [-2.518, 5.036, 3.561], [2.518, 2.518, 3.561], [2.518, 5.036, 3.561], [0.0, 5.036, 3.561], [0.0, 7.553, 3.561], [-2.515, 3.776, 4.446], [2.517, 3.777, 4.445], [2.519, 6.295, 4.445], [-2.52, 6.294, 4.446], [0.001, 1.259, 4.456], [0.0, 8.812, 4.455], [0.001, 3.777, 4.454], [-0.001, 6.295, 4.455], [3.762, 3.777, 5.34], [-1.271, 3.775, 5.341], [1.273, 3.778, 5.341], [1.274, 6.292, 5.339], [-3.761, 3.777, 5.339], [-3.762, 6.296, 5.343], [3.762, 6.293, 5.341], [-1.275, 6.297, 5.34], [1.273, 7.552, 6.227], [-1.274, 2.516, 6.23], [-1.27, 7.555, 6.231], [1.274, 5.036, 6.233], [3.763, 5.035, 6.231], [1.276, 2.52, 6.232], [-1.272, 5.036, 6.227], [-3.758, 5.035, 6.23], [0.0, 2.521, 7.067], [0.003, 10.072, 7.066], [-0.001, 5.031, 7.068], [0.003, 7.554, 7.068], [2.519, 5.04, 7.178], [2.52, 2.516, 7.178], [-2.514, 5.034, 7.177], [2.516, 7.551, 7.175], [0.001, 1.26, 7.916], [0.002, 3.774, 7.923], [0.003, 8.814, 7.918], [0.002, 6.293, 7.914], [2.517, 3.778, 8.101], [-2.517, 6.292, 8.105], [2.516, 6.297, 8.108], [-2.514, 3.774, 8.103], [-1.167, 1.258, 8.911], [-1.165, 6.292, 8.906], [-1.169, 8.812, 8.908], [1.172, 3.78, 8.913], [-1.168, 3.776, 8.915], [1.169, 1.261, 8.91], [1.173, 8.811, 8.913], [1.167, 6.295, 8.912], [4.226, 5.036, 9.719], [-0.812, 2.515, 9.722], [-0.804, 5.036, 9.72], [-4.222, 5.036, 9.717], [-0.808, 7.551, 9.712], [0.811, 7.554, 9.723], [0.812, 2.52, 9.721], [0.815, 5.037, 9.724], [3.786, 5.024, 10.728], [-1.226, 7.55, 10.721], [-1.223, 5.04, 10.732], [-3.794, 5.036, 10.729], [-1.242, 2.516, 10.734], [1.241, 2.526, 10.729], [1.241, 5.036, 10.73], [1.235, 7.541, 10.739], [1.613, 5.644, 13.453], [-0.909, 8.164, 13.461], [4.223, 5.738, 13.524], [1.7, 8.252, 13.536], [-3.363, 5.706, 14.581], [-0.847, 3.189, 14.578], [-0.643, 5.909, 14.833], [1.874, 3.392, 14.836], [2.362, 6.396, 16.091], [-0.156, 8.915, 16.093], [-0.002, 1.516, 16.158], [-2.519, 4.033, 16.161], [-0.009, 6.544, 17.413], [2.509, 4.027, 17.414], [-0.178, 3.856, 17.462], [-2.697, 6.374, 17.462], [-3.163, 3.391, 18.788], [-0.644, 0.874, 18.787], [1.71, 5.746, 18.9], [-0.808, 8.264, 18.9], [-0.808, 3.228, 20.056], [-3.326, 5.746, 20.056], [-0.646, 5.908, 20.167], [1.873, 3.391, 20.168], [2.338, 6.373, 21.495], [-0.182, 8.891, 21.495], [-2.528, 4.026, 21.542], [-0.01, 1.508, 21.542]]}}], "run_times": ["structure search with the learned potential PET-MAD, 3 runs (163 to 240 atoms): 1,402 to 1,722 s each on 16 vCPUs (AMD EPYC).", "r²SCAN relaxation in our DFT code (240 atoms): 252 s on 16 vCPUs (Intel Xeon).", "r²SCAN single point in our DFT code (240 atoms): 1,034 s on 16 vCPUs (Intel Xeon)."]}